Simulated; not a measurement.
{"formula": "Rh5Pt6In", "space_group": "Cmmm", "property": "orbital make-up of the electronic states", "method": {"name": "r²SCAN, with Löwdin's projections of the states", "program": "our DFT code", "known_error": "In our tests on 61 crystals, our DFT code and VASP agreed within 0.05 eV on a centre and 1 point on a share nine times in ten, but another choice of orbitals often changes a share by 10 to 60% of itself, and typically moves a centre by 0.1 eV, or by 0.3 for an early metal's d and 0.7 for a metal's p."}, "notes": ["Our DFT code projects the states on free atoms' orbitals, made orthogonal by Löwdin's method, and our own script averages over energy, so counts and shares are approximate.", "A shell's centre is the mean energy of the middle 80% of its filled states, over all its element's atoms, and its marks are the means around their 10% and 90% points. Its count includes its share of the bonds, so a formally empty shell has one too.", "Energies are from the Fermi level, and states are counted down to −12 eV, or −17 for In 5s and In 5p. A shell may have gaps between its marks, so its centre is a mean and needn't be a level. Weight in a distant band can pull a mark far out, and the centre too.", "Densities of states are of both spins, and are converged to about 5%, except beside narrow peaks and in dips. Those at the Fermi level are averaged over about 0.1 eV, so beside a steep edge they take in its tail.", "The rest of the states lies in shells that aren't named, such as most elements' outer s, or in no orbital, as between the atoms. Most metals' empty p shells aren't projected on, so their neighbours' counts and shares take in part of that weight.", "These states are calculated without spin–orbit coupling, which would split In 5p and Pt 5d.", "The remaining notes are on the crystal's structure and ground state.", "The magnetic orders were compared without spin–orbit coupling, which is strong on Rh, and can change which is lowest.", "r²SCAN can give a metal moments that are too large, or that the real one lacks, and can choose the wrong order."], "caution": "The crystal's structure or ground state is in some doubt; see the notes after the results.", "values": {"filled_shells": {"Rh 4d": {"electrons_per_atom": 8.2, "centre_eV": -2.67, "lower_mark_eV": -5.6, "upper_mark_eV": -0.5}, "Pt 5d": {"electrons_per_atom": 8.9, "centre_eV": -3.62, "lower_mark_eV": -5.9, "upper_mark_eV": -1.0}, "In 5s": {"electrons_per_atom": 1.1, "centre_eV": -7.04, "lower_mark_eV": -9.2, "upper_mark_eV": -2.4}, "In 5p": {"electrons_per_atom": 2.2, "centre_eV": -4.47, "lower_mark_eV": -7.3, "upper_mark_eV": -1.3}}, "states_at_the_fermi_level_per_eV_per_atom": 1.21, "mean_states_per_eV_per_atom_in_ranges_from_the_fermi_level": {"−1.5 to 0 eV": 1.22, "−0.3 to 0 eV": 1.24, "0 to 0.3 eV": 1.14, "0 to 1.5 eV": 0.69}, "shares_at_the_fermi_level_percent": {"Rh 4d": 56, "Pt 5d": 38, "In 5p": 1, "the rest": 4}, "states_at_the_fermi_level_per_eV_per_atom_of_its_element": {"Rh 4d": 1.64, "Pt 5d": 0.93, "In 5s": 0.043, "In 5p": 0.13}}, "structure": {"cell": {"a": 3.901, "b": 11.698, "c": 7.909}, "sites": [["Rh", "2a", 0, 0, 0], ["Rh", "4i", 0, 0.3334, 0], ["Rh", "4j", 0, 0.3301, 0.5], ["Pt", "4l", 0, 0.5, 0.2413], ["Pt", "8n", 0, 0.1684, 0.2472], ["In", "2d", 0, 0, 0.5]], "relaxed_in": "r²SCAN", "starting_structure": "a calculated one from the Alexandria database"}, "ground_state": {"method": "r²SCAN", "program": "our DFT code", "energy_above_hull_meV_per_atom": 44, "magnetic_order": "ferromagnetic", "kind_of_order_is_decided_in_this_method": false}, "notes_on_the_results": {"notes": ["Within 1.5 eV of the Fermi level the density of states, per eV and atom and averaged over about 0.1 eV, is highest (1.33) at −0.45 eV. Within 1.5 eV of the Fermi level it is lowest (0.29) at the upper end of that range.", "The remaining notes are on the crystal's structure and ground state.", "The magnetic order is undecided, since the lowest states are too close to rank with confidence."]}, "run_times": {"this_property": ["Our DFT code, r²SCAN single point with density of states, 2 runs (12 atoms, 2,916-point k-mesh for the density of states, spin-polarised): 73 s (500 k-points) and 4.0 min (1,575 k-points) on 16 vCPUs."]}}